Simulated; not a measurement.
{"step": "CH4* → CH3* + H*", "face": "Mo₃Si(110)", "about": "Part of a network of reactions for the thermal atomic layer deposition of Mo3Si on itself. The slab was cut from the crystal at rev-vdW-DF2's lattice (a = 4.891 Å), and is 6.7 Å thick, with its lowest 44% of atoms held and Si outermost. In rev-vdW-DF2 it had the lowest surface energy of 15 endings of 5 low-index faces that aren't polar, each in its smallest cell, at chemical potentials midway between those of the film's equilibria with its two neighbouring solids. In rev-vdW-DF2's tests of this slab with Cl, CO and an adatom, a finer k-mesh than the energies' moved an energy of adsorption by up to 0.008 eV (0.5%), a wider cell (where the site was the same) by 0.005 eV (0.3%), and more held layers by 0.05 eV (3.1%), where the percentages are of those energies' mean size.", "method": "Plane-wave PAW DFT in our DFT code. rev-vdW-DF2 made the structures and vibrations, from starts that learned potentials proposed, and r²SCAN+rVV10, optB88-vdW and RPBE are single points on those structures. optB88-vdW is close kin to rev-vdW-DF2, so their agreement shows little, and RPBE has no dispersion, so it binds large fragments too weakly. A star marks what is adsorbed. Each fragment is alone in its cell on a clean face, where a film that grows is crowded and rough. Energies are electronic, with no zero-point energy unless they say so. The slab is Mo48Si24, with its lowest 32 atoms held, in a cell of 1.35 nm² by 22.5 Å, with a dipole correction. Its k-mesh is 2×2 shifted for structures and 3×3 shifted for energies, which are extrapolated from a Gaussian smearing of 0.2 eV. Each energy had a search for lower electronic states. rev-vdW-DF2's also tested for a magnet, and the other methods have spin only where it found one. Wavenumbers are with the slab held still, so by the reduced mass the stretch of a bond to one of its atoms is too low, by up to about half where that atom is much the lighter. Reactants and products are each at their lowest found, and apart, from runs that aren't among those timed here. Free molecules and solids were relaxed in rev-vdW-DF2 too, in cells and meshes of their own, and each method has one cutoff for them and the slab. Atoms count as bonded within 1.22 times the sum of their covalent radii plus 0.1 Å, and hollows of different stacking aren't told apart.", "search": "The learned potential PET-MAD began 18 scans and 40 guesses with the bonds half made, and refined the lowest, which it also tried at 24 other places. Another learned potential climbed from 32 copies of the lowest tops. DFT tried 3 of the lowest paths, and a lower one may exist. Moves between sites and conformers are taken to be faster than the step. One calculator jumped between all these structures, which is the likely cause of any warning on its trajectory's energy.", "known_errors": ["Against 15 barriers of small molecules on Ru, Rh, Ir and NiAl, derived from measurements (three are those of functionals that match molecular beams, one of them RPBE), the mean absolute error was 0.41 eV (46% of the mean size) in rev-vdW-DF2, 0.50 (55%) in r²SCAN+rVV10, 0.35 (39%) in optB88-vdW and 0.16 (18%) in RPBE. On average rev-vdW-DF2 put the 7 from the gas 0.56 eV (77%) too low, the 5 splittings on the surface 0.29 eV (31%) too low and the 3 recombinations 0.28 eV (22%) too high. In rev-vdW-DF2, 29 differences between them of over 0.2 eV (0.87 on average) were 58% off, and 86% had the right sign. So rev-vdW-DF2 missed our pass mark (0.2 eV and 25%, with differences under 50% off and 85% right in sign). RPBE met it. Trends between faces are barely tested. No measured case had a halogen, a precursor or a large ligand, or was on Mo or a silicide.", "A random 162 steps were searched again on PET-MAD alone, about three times as hard and from another seed. In rev-vdW-DF2 its top was over 0.1 eV lower (about 14% of a typical barrier) in 24, and that much higher in 11. Only 10 of the lower ones were converged saddles that lead to the products, and those were at most 0.5 eV lower.", "As a test of the program alone, VASP made r²SCAN+rVV10 single points on the same structures for 1099 steps of smaller fragments without spin. Its barriers differed from our DFT code's by a mean 0.004 eV (0.6% of their mean size), and by at most 0.03."], "outcome": "The top is a saddle that was converged on DFT's forces, with a negative curvature along its mode. DFT relaxations from its two sides gave the structures before and after it. Those could stop at 0.05 eV/Å, so either may be a shelf and no true minimum.", "top_above_the_reactants_eV": {"rev-vdW-DF2": 1.05, "r²SCAN+rVV10": 1.12, "optB88-vdW": 1.11, "RPBE": 1.31, "range": "0.26 eV, 23% of their mean size (0.07 eV without RPBE)"}, "top_above_the_free_molecule_eV": {"rev-vdW-DF2": 0.91, "r²SCAN+rVV10": 0.95, "optB88-vdW": 0.93, "RPBE": 1.39, "range": "0.48 eV, 46% of their mean size (0.04 eV without RPBE)", "signs": "agree"}, "reaction_energy_eV": {"rev-vdW-DF2": 0.22, "r²SCAN+rVV10": 0.21, "optB88-vdW": 0.3, "RPBE": 0.45, "range": "0.24 eV, 81% of their mean size (0.09 eV without RPBE)", "signs": "agree"}, "rates": {"about": "By transition-state theory, at kT/h over the highest in free energy of the top and the two sides, with no tunnelling, diffusion or count of equivalent paths. Where two fragments meet, a constant is per site, and is to be multiplied by both coverages. The adsorbate's atoms vibrate harmonically on a rigid slab, with imaginary modes and those under 50 cm⁻¹ raised to that, which understates the entropy of what is loosely bound.", "°C": [200, 300, 400], "forward": {"rev-vdW-DF2_zero_point_change_to_the_top_eV": -0.1, "rev-vdW-DF2_prefactor_over_the_top_at_300_°C_per_s": "6.7e+09", "log10_rate_constant_per_s": {"rev-vdW-DF2": [-0.2, 1.5, 2.7], "r²SCAN+rVV10": [-1.0, 0.9, 2.2], "optB88-vdW": [-0.9, 0.9, 2.2], "RPBE": [-2.9, -0.8, 0.8], "range": [2.7, 2.3, 1.9], "range_without_RPBE": [0.8, 0.6, 0.5]}}, "backward": {"rev-vdW-DF2_zero_point_change_to_the_top_eV": -0.03, "rev-vdW-DF2_prefactor_over_the_top_at_300_°C_per_s": "1.5e+12", "log10_rate_constant_per_s": {"rev-vdW-DF2": [3.7, 5.2, 6.3], "r²SCAN+rVV10": [2.8, 4.5, 5.6], "optB88-vdW": [3.9, 5.3, 6.4], "RPBE": [3.4, 5.0, 6.1], "range": [1.1, 0.8, 0.8], "range_without_RPBE": [1.1, 0.8, 0.8]}}, "from_the_gas": {"about": "Of an ideal gas that is trapped at every collision, and then either leaves or takes this step, on 15 sites a nm².", "collisions_per_site_and_s_at_10_Pa": [20000.0, 18000.0, 17000.0], "log10_chance_per_collision": {"rev-vdW-DF2": [-11.4, -9.8, -8.6], "r²SCAN+rVV10": [-11.9, -10.2, -8.9], "optB88-vdW": [-11.7, -10.0, -8.8], "RPBE": [-16.6, -14.0, -12.2], "range": [5.2, 4.2, 3.6], "range_without_RPBE": [0.5, 0.4, 0.3]}}}, "in_rev-vdW-DF2": {"apart": {"CH4*": "no bond to the slab", "CH3*": "C to 1 Si", "H*": "H to 3 Mo"}, "along_the_path": {"before": {"eV_against_the_top_on_the_structures_mesh": -1.04, "parting_C1–H3_Å": 1.1, "bonded": "no bond to the slab"}, "top": {"eV_against_the_top_on_the_structures_mesh": 0.0, "parting_C1–H3_Å": 1.66, "bonded": "C to 1 Mo; H to 1 Mo and 1 Si"}, "after": {"eV_against_the_top_on_the_structures_mesh": -0.05, "parting_C1–H3_Å": 2.05, "bonded": "C to 1 Mo; H to 1 Mo and 1 Si"}}, "at_the_top": {"bonds_to_the_slab_Å": {"C1–Mo(s)": [2.38], "H3–Si(s)": [1.73], "H3–Mo(s)": [1.81]}, "own_bonds_Å": {"C1–H2": 1.09, "C1–H4": 1.1, "C1–H5": 1.1}, "bader_charge_e": -0.58, "bader_charges_e": {"C1": -0.28, "H2": 0.01, "H3": -0.33, "H4": 0.01, "H5": 0.01}, "work_function_eV": {"clean": 4.7, "with_it": 4.65}, "d_band_centre_of_the_bonded_atoms_when_clean_eV": -0.28, "largest_move_of_a_slab_atom_Å": 0.25, "wavenumbers_cm-1": "485i 123 206 275 364 453 808 903 1166 1398 1416 1546 2935 3018 3042", "structure_Å": "C1 0.00 0.00 2.01; H2 0.44 -0.98 2.21; H3 -0.85 1.00 1.01; H4 -0.93 0.07 2.59; H5 0.69 0.78 2.35; Mo(s) -0.16 0.04 -0.36; Si(s) -1.84 1.98 -0.03"}}, "notes": ["No barrier was sought between the gas and its adsorbed state."], "run_times": ["a search for a fragment's poses with the learned potential PET-MAD (77 atoms): 141 s on 16 vCPUs (AMD EPYC).", "a search for a step's saddles with the learned potential PET-MAD (77 atoms): 1,054 s on 16 vCPUs (AMD EPYC).", "rev-vdW-DF2 search for a saddle and its ends in our DFT code, with the learned potential PET-MAD choosing the steps (77 atoms): 907 s on 16 vCPUs (AMD EPYC).", "rev-vdW-DF2 relaxation of a slab in our DFT code (72 atoms): 31 s on 16 vCPUs (AMD EPYC).", "rev-vdW-DF2 single point on a slab in our DFT code, with a search for lower electronic states, 3 runs (72 to 77 atoms): 19 to 342 s each on 16 vCPUs (AMD EPYC).", "r²SCAN+rVV10 single point on a slab in our DFT code, with a search for lower electronic states, 2 runs (72 to 77 atoms): 95 to 238 s each on 16 vCPUs (AMD EPYC).", "optB88-vdW single point on a slab in our DFT code, with a search for lower electronic states, 2 runs (72 to 77 atoms): 30 to 88 s each on 16 vCPUs (AMD EPYC).", "RPBE single point on a slab in our DFT code, with a search for lower electronic states, 2 runs (72 to 77 atoms): 39 to 64 s each on 16 vCPUs (AMD EPYC).", "searches for saddles and their ends with a learned potential, and not DFT (77 atoms): 9 s on one shared H100.", "rev-vdW-DF2 force constants of an adsorbate by finite differences in our DFT code (77 atoms): 589 s on 16 vCPUs (AMD EPYC)."]}